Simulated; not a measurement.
{"formula": "Rb2Cu2ZrSe4", "space_group": "C2/m", "property": "Bader charges", "method": {"name": "r²SCAN+rVV10, with Bader's analysis of the density", "program": "our DFT code", "known_error": "In our tests on over 100 crystals, our DFT code's and VASP's mean charges of an element differed by 0.01 e in the median, and by about 0.3 e at most, in perchlorates, where our DFT code's match a calculation with all the electrons."}, "notes": ["Sites are numbered by element in the order of the structure's list, and are given only where an element's atoms differ by 0.05 e or more.", "A Bader charge is not an oxidation state: in a salt it's usually smaller, and in an alloy it also counts how the atoms share the space.", "Our own script averages the atoms' charges, and gives any maximum of the density on a bond between two like atoms of a non-metal or metalloid to those atoms.", "Electrons between the atoms, as in an electride, count as an atom's unless the density has a maximum there.", "The remaining notes are on the crystal's structure and ground state.", "r²SCAN+rVV10 puts Cu's and Ag's filled d levels too high, so such a compound's gap is typically 0.6 to 1.1 eV too narrow, and can close."], "values": {"mean_charges_e": {"Rb": 0.78, "Cu": 0.36, "Zr": 2.03, "Se": -1.08}, "charges_of_unlike_sites_e": {"Se1": -1.01, "Se2": -1.14}, "mean_basin_volumes_Å3": {"Rb": 26.3, "Cu": 13.8, "Zr": 13.7, "Se": 30.9}}, "structure": {"cell": {"a": 14.515, "b": 3.957, "c": 7.975, "beta": 108.38}, "sites": [["Rb", "4i", 0.1354, 0, 0.5615], ["Cu", "4i", 0.3188, 0, 0.0137], ["Zr", "2a", 0, 0, 0], ["Se", "4i", 0.1941, 0, 0.1738], ["Se", "4i", 0.4817, 0, 0.2238]], "relaxed_in": "r²SCAN+rVV10", "starting_structure": "a calculated one from the Alexandria database"}, "ground_state": {"method": "r²SCAN+rVV10", "program": "our DFT code", "energy_above_hull_meV_per_atom": 0, "magnetic_order": "none"}, "run_times": {"this_property": ["Our DFT code, r²SCAN+rVV10 single point with Bader charges (9 atoms, 480 k-points): 34 s on 16 vCPUs (Intel Xeon)."]}}